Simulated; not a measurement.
{"formula": "Hf3Ga2Al2", "space_group": "Immm", "property": "optical response and colour of a metal", "method": {"name": "r²SCAN", "program": "dft", "known_error": "In our tests on 21 metals, its reflectance near 633 nm missed the measured one by 4 percentage points in the median, but by 19 to 28 in copper, TiN and AuAl₂, and in an earlier test by 38 in VN."}, "notes": ["The spectrum is that of independent particles, without local fields or spin–orbit coupling. The free electrons' damping isn't calculated, but taken as 0.1 eV. The transitions between bands are smeared by 0.1 eV, and their lifetimes, which would smooth peaks and dips, are left out.", "A reflectance is a flat surface's at normal incidence, and the colour is that of its mirror reflection in daylight. They and ε are means over polarisations. The film is free-standing and has that mean ε, and the sunlight is AM1.5G. The sphere is far smaller than the wavelength, and a value for a range is a mean over photon energy.", "The lowest plasmon is taken as the first energy at which ε₁ rises through zero with an ε₂ under 2, or under 5 if that zero is sharp. The strongest peak of energy loss can lie far higher. Over 8 eV ε₁ often grazes zero, so the plasmon can be many eV wide, and another zero could have counted. Its energy hasn't been tested against measurement."], "structure": {"cell": {"a": 3.252, "b": 4.256, "c": 18.103}, "sites": [["Hf", "2a", 0, 0, 0], ["Hf", "4j", 0.5, 0, 0.3011], ["Ga", "4i", 0, 0, 0.4328], ["Al", "4j", 0.5, 0, 0.143]], "relaxed_in": "r²SCAN", "starting_structure": "a calculated one from the Alexandria database"}, "values": {"unscreened_plasma_energy_of_free_electrons_eV": 4.43, "least_unscreened_plasma_energy_over_polarisations_eV": 2.63, "polarisation_of_plasmon_and_onset": "along a", "lowest_plasmon_eV": 16.5, "interband_onset_eV": null, "reflectance_percent": {"450 nm": 48, "550 nm": 50, "633 nm": 49, "650 nm": 50}, "permittivity_at_633_nm": {"ε1": 4.6, "ε2": 18}, "interband_ε2": {"0.5 eV": 40, "0.75 eV": 31, "1 eV": 27, "1.25 eV": 22, "1.5 eV": 22, "2 eV": 18, "3 eV": 17, "5 eV": 13}, "colour_CIELAB": {"L*": 76, "a*": -1, "b*": 1, "C*": 2}, "sunlight_absorbed_by_an_opaque_piece_percent": 45, "daylight_through_a_10_nm_film_percent": 24, "width_of_hyperbolic_range_eV": 0.0, "absorption_of_a_small_sphere_in_water_um2_per_um3": {"400 to 700 nm": 12, "700 to 1350 nm": 5.4}, "mean_interband_ε2_from_800_to_2500_nm": 27}, "ground_state": {"method": "r²SCAN", "program": "dft", "energy_above_hull_meV_per_atom": 92, "magnetic_order": "none"}, "notes_on_the_results": {"notes": ["The free electrons' plasma energy is 4.43 eV (6.6 along a, 2.9 along b and 2.6 along c). The plasmon is given for light polarised along a, where the crystal conducts best. That polarisation's ε₁ first rises through zero at 2.09 eV, but with an ε₂ of 17 that is too damped to count as a plasmon. The lowest zero that is sharp, or has little loss, is the plasmon at 16.50 eV.", "For light polarised along a, the ε₂ of the transitions between bands is already over 1 at 0.3 eV, the lowest energy that is looked at, so no onset is given. A clear window, in which it stays under 1 just above the plasmon, is looked for only where the plasmon lies under 5 eV.", "At 633 nm, by axis, ε is −1.1 + 17i along a, 7.8 + 19i along b and 7.2 + 18i along c. Depending on the polarisation, it reflects 52% along a, 48% along b and 48% along c, a contrast of 5 points by the unrounded values.", "The absorption of a small sphere of it in water has no strong, clear peak between 0.5 and 5 eV, but rises to 41 μm² per μm³ by 5 eV. The sphere's plasmon needs ε₁ near −3.5 and a small ε₂.", "From 0.51 eV to 2.08 eV, ε₁ is negative for one polarisation and positive for another, and that is the widest of several such stretches. But to count as hyperbolic it has to be larger in size than ε₂ in both, and no such range is 0.05 eV wide. Within that stretch it comes nearest at 1.30 eV, where ε is −6.3 + 20i along a, 5.5 + 25i along b and 6.9 + 23i along c."]}, "run_times": {"this_property": ["r²SCAN single point with independent-particle optics (7 atoms, 512 k-points, 110 bands, k·p interpolation between the k-points): 57 s on 4 vCPUs (AMD EPYC)."]}}